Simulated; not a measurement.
{"series": "SiI(CH3)3*, on the clean faces of conductors", "what_changes": "the face", "about": "These values are gathered from the members' own records, and the series may have further members that aren't given here. A pair of members is compared in the methods that have both. The methods disagree on it if two put it in opposite orders, each by more than any stated margin, and it's otherwise too close to tell if one is within that margin. Signs are counted likewise. A percentage is null where the mean size is within the margin. Agreement between methods doesn't show that they're right.", "quantities": [{"quantity": "the energy of SiI(CH3)3(g) → SiI(CH3)3*, in eV", "methods_and_checks": ["Plane-wave PAW DFT. rev-vdW-DF2 made the structures and vibrations, from starts that learned potentials proposed, and r²SCAN+rVV10, optB88-vdW and RPBE are single points on those structures. optB88-vdW is close kin to rev-vdW-DF2, so their agreement shows little, and RPBE has no dispersion, so it binds large fragments too weakly. A star marks what is adsorbed. Each fragment is alone in its cell on a clean face, where a film that grows is crowded and rough. Energies are electronic, with no zero-point energy unless they say so. Against 9 binding energies of H, O and small molecules on Ru, Rh and Ir, derived from measurements, the mean absolute error was 0.33 eV (29% of the mean size) in rev-vdW-DF2, 0.49 (43%) in r²SCAN+rVV10, 0.33 (29%) in optB88-vdW and 0.29 (25%) in RPBE. In rev-vdW-DF2, all of them were too strong. RPBE's error is mostly that of NH₃ and two alkanes, which it binds too weakly or not at all. In rev-vdW-DF2, 7 differences between them of over 0.2 eV (0.61 on average) were 25% off, and 100% had the right sign. So rev-vdW-DF2 missed our pass mark (0.2 eV and 25%, with differences under 50% off and 85% right in sign). Trends between faces are barely tested. No measured case had a halogen, a precursor or a large ligand, or was on Mo or a compound."], "members": [{"member": "Cu(111)", "rev-vdW-DF2": -0.67, "r²SCAN+rVV10": -0.85, "optB88-vdW": -0.78, "RPBE": 0.25}, {"member": "Mo(110)", "rev-vdW-DF2": -1.13, "r²SCAN+rVV10": -1.25, "optB88-vdW": -1.17, "RPBE": -0.12}], "agreement": {"margin": 0.05, "all methods but RPBE": {"on_each_member's_sign": {"agree": 2, "disagree": 0}, "on_each_pair's_order": {"agree": 1, "disagree": 0}}, "all methods": {"on_each_member's_sign": {"agree": 1, "disagree": 1}, "on_each_pair's_order": {"agree": 1, "disagree": 0}}, "r²SCAN+rVV10 against rev-vdW-DF2": {"on_each_member's_sign": {"agree": 2, "disagree": 0}, "on_each_pair's_order": {"agree": 1, "disagree": 0}, "mean_difference": -0.15, "mean_absolute_difference_as_percent_of_the_mean_size": 16.7, "mean_absolute_difference_in_changes_between_members_as_percent_of_their_mean_size": 13.0}, "optB88-vdW against rev-vdW-DF2": {"on_each_member's_sign": {"agree": 2, "disagree": 0}, "on_each_pair's_order": {"agree": 1, "disagree": 0}, "mean_difference": -0.075, "mean_absolute_difference_as_percent_of_the_mean_size": 8.3, "mean_absolute_difference_in_changes_between_members_as_percent_of_their_mean_size": 15.2}, "RPBE against rev-vdW-DF2": {"on_each_member's_sign": {"agree": 1, "disagree": 1}, "on_each_pair's_order": {"agree": 1, "disagree": 0}, "mean_difference": 0.965, "mean_absolute_difference_as_percent_of_the_mean_size": 107.2, "mean_absolute_difference_in_changes_between_members_as_percent_of_their_mean_size": 19.6}}}]}